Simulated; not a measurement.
{"formula": "LaRh2Ge2", "space_group": "I4/mmm", "property": "dilute substitutional solute", "of": {"solute": "Si"}, "method": {"name": "r²SCAN supercell, relaxed in a fixed cell and corrected for its strain", "program": "dft", "known_error": "In pure non-magnetic metals, plain r²SCAN missed 22 measured heats of solution by 0.13 eV on average and up to 0.5, 32 changes of volume by 0.6 Å³ and up to 3.8, with transition metals' the worst, and 18 bindings with a vacancy by 0.07 eV and up to 0.2, and all three heats at saturation were 0.3 to 0.7 eV too high; no compound was checked."}, "notes": ["One atom of Si took the place of one of Ge or Rh or La in a supercell of 50 atoms that repeats every 9.4 Å, and the atoms were relaxed in the fixed cell. Each of three unlike sites was calculated."], "caution": "Some of these results are doubtful; see the notes after them.", "values": {"replaces": "Ge", "heat_of_solution_from_its_element_eV": -1.55, "chemical_potential_of_the_replaced_atom_for_that_heat_from_its_element_eV": -1.11, "heat_of_solution_at_saturation_eV": 0.0, "change_of_volume_Å3_per_solute_atom": -2.4}, "structure": {"cell": {"a": 4.19, "c": 10.648}, "sites": [["La", "2a", 0, 0, 0], ["Rh", "4d", 0, 0.5, 0.25], ["Ge", "4e", 0, 0, 0.3714]], "relaxed_in": "r²SCAN", "starting_structure": "a calculated one from the Materials Project"}, "ground_state": {"method": "r²SCAN", "program": "dft", "energy_above_hull_meV_per_atom": 0, "magnetic_order": "none"}, "notes_on_the_results": {"notes": ["Its heat of solution on Ge is −1.55 eV, counted from Si (space group Fd-3m), so dissolving it gives off heat. That is for the growth of the host that favours the solute most, with a chemical potential, counted from the element at 0 K, of −1.11 eV for Ge, in equilibrium with solid LaRh₂Ge from OQMD. The heat would be 0.77 eV on Rh and 1.77 eV on La, in the growth that favours each. So those differences needn't be site preferences. The Si prefers the site of Ge to that of Rh by 2.80 eV where the host is grown poorest in Ge, the site of Ge to that of Rh by 1.72 eV where it is poorest in Rh, and the site of Ge to that of Rh by 1.52 eV where it is poorest in La. At saturation the heat on Ge is 0.00 eV, with chemical potentials, counted from the elements at 0 K, of −0.69 eV for Si and −0.26 eV for Ge, in equilibrium with solid LaRh₂GeSi (structure by analogy). That heat depends on how stable solid LaRh₂GeSi really is, for which only a predicted structure was used. With little or no cost even then, it may dissolve far beyond the dilute limit, or form a compound that isn't listed.", "With the Si on Ge, relaxing moves the nearest atoms: 4 Rh by 0.04 Å inwards; 1 Ge by 0.06 Å inwards. The Si ends 0.09 Å off the site, and as nearest neighbours has 4 Rh at 2.38 Å and 1 Ge at 2.77 Å. By the cell's stress and the host's bulk modulus, each atom of Si would shrink the crystal by 2.4 Å³, or 13% of a mean atom's volume. This state has no moments, and no run started with one on the solute.", "On Rh the Si would change the volume by +3.6 Å³, has next to no moment, and has 4 Ge at 2.42 to 2.59 Å and 2 Rh at 2.54 Å. On La it would change the volume by −2.9 Å³, ends 1.23 Å off the site, has a moment of 0.21 μB, and has 4 Rh at 2.47 Å and 1 Ge at 2.84 Å.", "No site between the atoms was calculated. Each cell was relaxed again after the Si had been pushed 0.3 Å off its place, so that no symmetry could hold it. That lowered the cell's energy by 0.70 eV for the lone Si on La, and the results above are for that form. A lower form may still have been missed. Zero-point motion and the entropy of vibrations are left out.", "The remaining notes are on the crystal's structure and ground state.", "Learned potentials relaxed some other structures of this formula and put them higher, and DFT didn't calculate them, so one may still be lower."]}, "run_times": {"this_property": ["Choice of a supercell: 3 s on 16 vCPUs (AMD EPYC).", "r²SCAN single point, 11 runs: from 23 s (5 atoms, 1,680 k-points) to 12 min (50 atoms, 168 k-points, spin-polarised) on 16 vCPUs (AMD EPYC), summing to 30 min.", "r²SCAN relaxation in a fixed cell, 11 runs (50 atoms, 18 k-points): from 30 s (4 steps) to 3.5 min (spin-polarised, 6 steps) on 16 vCPUs (AMD EPYC), summing to 14 min.", "Together these used 12 vCPU-hours.", "Its runs, timed or not, include those on the perfect crystal, but not any shared ones behind its elements' energies and its competing phases."]}}